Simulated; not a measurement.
{"formula": "Zr2TiN3", "space_group": "I4/mmm", "property": "Bader charges", "method": {"name": "r²SCAN, with Bader's analysis of the density", "program": "our DFT code", "known_error": "In our tests on over 100 crystals, our DFT code's and VASP's mean charges of an element differed by 0.01 e in the median, and by about 0.3 e at most, in perchlorates, where our DFT code's match a calculation with all the electrons."}, "notes": ["A Bader charge is not an oxidation state: in a salt it's usually smaller, and in an alloy it also counts how the atoms share the space.", "Our own script averages the atoms' charges, and gives any maximum of the density on a bond between two like atoms of a non-metal or metalloid to those atoms.", "Electrons between the atoms, as in an electride, count as an atom's unless the density has a maximum there."], "values": {"mean_charges_e": {"Zr": 2.06, "Ti": 1.7, "N": -1.94}, "mean_basin_volumes_Å3": {"Zr": 11.0, "Ti": 8.9, "N": 12.4}}, "structure": {"cell": {"a": 3.178, "c": 13.478}, "sites": [["Zr", "4e", 0, 0, 0.3395], ["Ti", "2a", 0, 0, 0], ["N", "2b", 0, 0, 0.5], ["N", "4e", 0, 0, 0.1645]], "relaxed_in": "r²SCAN", "starting_structure": "a calculated one from the Alexandria database"}, "ground_state": {"method": "r²SCAN", "program": "our DFT code", "energy_above_hull_meV_per_atom": 64, "magnetic_order": "none"}, "run_times": {"this_property": ["Our DFT code, r²SCAN single point with Bader charges (6 atoms, 1,600 k-points): 13 s on 4 vCPUs (AMD EPYC)."]}}